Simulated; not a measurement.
{"formula": "CaLaRh2Ga4", "space_group": "Amm2", "property": "Bader charges", "method": {"name": "r²SCAN, with Bader's analysis of the density", "program": "our DFT code", "known_error": "In our tests on over 100 crystals, our DFT code's and VASP's mean charges of an element differed by 0.01 e in the median, and by about 0.3 e at most, in perchlorates, where our DFT code's match a calculation with all the electrons."}, "notes": ["Sites are numbered by element in the order of the structure's list, and are given only where an element's atoms differ by 0.05 e or more.", "A Bader charge is not an oxidation state: in a salt it's usually smaller, and in an alloy it also counts how the atoms share the space.", "Our own script averages the atoms' charges, and gives any maximum of the density on a bond between two like atoms of a non-metal or metalloid to those atoms.", "Electrons between the atoms, as in an electride, count as an atom's unless the density has a maximum there."], "values": {"mean_charges_e": {"Ca": 1.37, "La": 1.42, "Rh": -1.23, "Ga": -0.09}, "charges_of_unlike_sites_e": {"Rh1": -1.27, "Rh2": -1.18}, "mean_basin_volumes_Å3": {"Ca": 13.8, "La": 22.1, "Rh": 22.0, "Ga": 19.1}}, "structure": {"cell": {"a": 7.296, "b": 4.186, "c": 10.24}, "sites": [["Ca", "2a", 0, 0, 0], ["La", "2b", 0.5, 0, 0.1221], ["Rh", "2a", 0, 0, 0.2761], ["Rh", "2b", 0.5, 0, 0.8534], ["Ga", "4c", 0.1892, 0, 0.7218], ["Ga", "4c", 0.2978, 0, 0.4027]], "relaxed_in": "r²SCAN", "starting_structure": "a calculated one from the Open Quantum Materials Database"}, "ground_state": {"method": "r²SCAN", "program": "our DFT code", "energy_above_hull_meV_per_atom": 37, "magnetic_order": "none"}, "run_times": {"this_property": ["Our DFT code, r²SCAN single point with Bader charges (8 atoms, 576 k-points): 35 s on 4 vCPUs (AMD EPYC)."]}}